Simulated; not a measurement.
{"formula": "RbNa2PbF8", "space_group": "P2/m", "property": "band gap", "method": {"name": "HSE06, without phonons or spin–orbit coupling, but for the values that name the coupling", "program": "dft", "known_error": "We have no test on such magnets, and in our tests on 44 magnetic insulators of 3d metals HSE06 missed the measured gap by 0.7 eV on average."}, "notes": ["Whether the gap is direct is judged in the zone of the magnetic cell, which is twice as large as the crystal's primitive cell and folds its bands.", "That is with the moments along c, and is only an estimate, since a magnet's band edges may be other states in the two methods.", "The remaining notes are on the crystal's structure and ground state.", "r²SCAN can choose the wrong magnetic order, or give one to a crystal that really has none."], "structure": {"cell": {"a": 5.051, "b": 7.876, "c": 5.069, "beta": 90.63}, "sites": [["Rb", "1a", 0, 0, 0], ["Na", "2l", 0.5, 0.2764, 0.5], ["Pb", "1b", 0, 0.5, 0], ["F", "2m", 0.4682, 0, 0.3099], ["F", "2n", 0.3261, 0.5, 0.2546], ["F", "4o", 0.1595, 0.3058, 0.7756]], "relaxed_in": "r²SCAN", "starting_structure": "a calculated one from the Alexandria database"}, "values": {"band_gap_eV": 4.51, "gap_type": "indirect, but nearly direct", "least_direct_gap_eV": 4.53, "band_gap_with_spin_orbit_eV": 4.51, "sizes_of_the_largest_moments_within_atomic_spheres_μB": {"F": 0.48}}, "ground_state": {"method": "r²SCAN", "program": "dft", "energy_above_hull_meV_per_atom": 24, "band_gap_eV": 2.54, "band_gap_with_spin_orbit_eV": 2.54, "magnetic_order": "antiferromagnetic"}, "notes_on_the_results": {"notes": ["Spin–orbit coupling doesn't change the gap in r²SCAN on this structure, and so is taken not to change HSE06's.", "The remaining notes are on the crystal's structure and ground state.", "The crystal's relaxation began in space group P-1 with 12 atoms in the primitive cell, and ended within 0.03 Å of the higher symmetry of space group P2/m."]}, "run_times": {"this_property": ["HSE06 single point (24 atoms, 16 k-points, spin-polarised): 70 s on 16 vCPUs (Intel Xeon)."]}}